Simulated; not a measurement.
{"formula": "Sr4Ca3Zn2", "space_group": "C2/m", "property": "Bader charges", "method": {"name": "r²SCAN, with Bader's analysis of the density", "program": "our DFT code", "known_error": "In our tests on over 100 crystals, our DFT code's and VASP's mean charges of an element differed by 0.01 e in the median, and by about 0.3 e at most, in perchlorates, where our DFT code's match a calculation with all the electrons."}, "notes": ["Sites are numbered by element in the order of the structure's list, and are given only where an element's atoms differ by 0.05 e or more.", "A Bader charge is not an oxidation state: in a salt it's usually smaller, and in an alloy it also counts how the atoms share the space.", "Our own script averages the atoms' charges, and gives any maximum of the density on a bond between two like atoms of a non-metal or metalloid to those atoms.", "The remaining notes are on the crystal's structure and ground state.", "r²SCAN can give a metal moments that are too large, or that the real one lacks, and can choose the wrong order."], "caution": "Some of these results are doubtful; see the notes after them.", "structure": {"cell": {"a": 19.21, "b": 4.292, "c": 10.147, "beta": 116.05}, "sites": [["Sr", "4i", 0.2298, 0, 0.1488], ["Sr", "4i", 0.378, 0, 0.6225], ["Ca", "2a", 0, 0, 0], ["Ca", "4i", 0.073, 0, 0.6982], ["Zn", "4i", 0.3974, 0, 0.0678]], "relaxed_in": "r²SCAN", "starting_structure": "a calculated one from the Alexandria database"}, "values": {"mean_charges_e": null}, "ground_state": {"method": "r²SCAN", "program": "our DFT code", "energy_above_hull_meV_per_atom": 42, "magnetic_order": "ferromagnetic", "kind_of_order_is_decided_in_this_method": false}, "notes_on_the_results": {"notes": ["A run for this analysis departs from the ground state's: a moment differs by 0.30 μB. So one of the two isn't converged, or they are in different states. For that reason its figures, which follow, don't count as the crystal's values.", "Bader charges, in e, as each element's mean: Sr +0.88, Ca +0.53 and Zn −2.56.", "Where an element's atoms differ, their charges by site are: Sr1 +0.96, Sr2 +0.81, Ca1 +1.07 and Ca2 +0.26.", "The atoms' regions have mean volumes, in Å³, of: Sr 36.0, Ca 35.9 and Zn 62.1."]}, "run_times": {"this_property": ["Our DFT code, r²SCAN single point with Bader charges, 2 runs (9 atoms, 240 k-points, spin-polarised): 3.0 to 3.3 min each on 16 vCPUs (AMD EPYC)."]}}